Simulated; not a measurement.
{"formula": "Rb3PaGe2Se6", "space_group": "C2/m", "property": "Bader charges", "method": {"name": "r²SCAN+rVV10, with Bader's analysis of the density", "program": "our DFT code", "known_error": "In our tests on over 100 crystals, our DFT code's and VASP's mean charges of an element differed by 0.01 e in the median, and by about 0.3 e at most, in perchlorates, where our DFT code's match a calculation with all the electrons."}, "notes": ["A Bader charge is not an oxidation state: in a salt it's usually smaller, and in an alloy it also counts how the atoms share the space.", "Our own script averages the atoms' charges, and gives any maximum of the density on a bond between two like atoms of a non-metal or metalloid to those atoms.", "The values leave out spin–orbit coupling.", "The remaining notes are on the crystal's structure and ground state.", "Few compounds of Pa have been made, so a missing competing phase is likelier than usual.", "The gap in r²SCAN+rVV10 is typically 20 to 30% too narrow, by our tests.", "With spin–orbit coupling a gap in r²SCAN+rVV10 is usually too narrow, so it needn't be nearer the real one than the gap without."], "structure": {"cell": {"a": 7.257, "b": 12.557, "c": 8.122, "beta": 107.22}, "sites": [["Rb", "2a", 0, 0, 0], ["Rb", "4g", 0, 0.3278, 0], ["Pa", "2d", 0, 0.5, 0.5], ["Ge", "4h", 0, 0.1659, 0.5], ["Se", "4i", 0.2387, 0, 0.6924], ["Se", "8j", 0.2261, 0.3371, 0.6901]], "relaxed_in": "r²SCAN+rVV10", "starting_structure": "a calculated one from the Alexandria database"}, "values": {"mean_charges_e": {"Rb": 0.78, "Pa": 2.15, "Ge": 0.79, "Se": -1.01}, "mean_basin_volumes_Å3": {"Rb": 28.2, "Pa": 20.4, "Ge": 19.0, "Se": 35.1}}, "ground_state": {"method": "r²SCAN+rVV10", "program": "our DFT code", "energy_above_hull_meV_per_atom": 58, "magnetic_order": "none"}, "run_times": {"this_property": ["Our DFT code, r²SCAN+rVV10 single point with Bader charges (12 atoms, 5×5×5 k-mesh): 18 s on 16 vCPUs (Intel Xeon)."]}}